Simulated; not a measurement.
{"material": "Ta₂Ni on 4H-SiC(0001)", "family": "contacts to silicon carbide", "design": {"semiconductor": "4H-SiC", "face": "(0001)", "contact": "Ta2Ni"}, "name": "Ta₂Ni on 4H-SiC(0001)", "semiconductor": "4H-SiC", "semiconductor_face": "(0001)", "contact": "Ta2Ni", "contact_structure": "relaxed from COD 1524530", "contact_space_group": "I4/mcm", "spin": "none, so any magnetic order is left out", "terminating_element": null, "segregated_element": null, "method": "Periodic cells of alternating semiconductor and contact, each with two interfaces and its own orientation of the contact, which takes the strain. The learned potential PET-MAD chose each cell's endings and arrangement. Our DFT code then relaxed all but the semiconductor's middle in r²SCAN (PAW, 480 eV). A barrier joins r²SCAN's Fermi level to the bulk's HSE06 band edges through the electrostatic potential in that middle, with spin–orbit coupling in the valence edge. It is the named face's, and the interface energy is the mean of that face's and the opposite one's. The interface energy is against the bulk semiconductor and the strained contact, whose strain energy is the learned potential's, at the chemical potentials given, which are in the middle of any range that is left free, and against the pure element for any added atoms. That with no reservoir has each cell at the potentials that favour it least, of those that the two crystals allow. A relaxation has settled once its forces are under 0.12 eV/Å and the next step promises under 0.03 eV, or once they are under 0.35 eV/Å and two steps have gained under 0.03 eV.", "check_against_measurements": {"summary": "This method failed its comparison with measurements on such contacts. Against 8 published barriers of cleanly laid or reacted contacts on bare 6H-SiC, it was 0.39 eV off (root mean square), and 0.18 eV too high on average. Seven more, on oxygen-covered 3C-SiC, were 0.71 eV too low. Over all 15, the difference between two contacts was 0.51 eV off, which is worse than the 0.41 eV of predicting none, and had the right sign in only 12 of 23 pairs that differ by 0.2 eV or more. Most compounds, and interface energies, are unchecked. The calculated gaps are 0.11 to 0.14 eV under the measured ones in Hara's thesis (Kyoto University). So these values are this method's, and aren't known to be a real contact's.", "properties": {}}, "notes": ["with one cell, the barrier is that of the arrangement found, and another search could give a different one", "on this polar face the barrier is rough, as the potential's slope in the semiconductor's middle is followed in a straight line to the face", "every interface is clean and at 0 K; the search lets the outer 3 to 4 Å of each crystal mix, which for a reactive metal can take up most or all of the contact, as that may be only 11 Å thick", "the search is short and can miss the lowest arrangement, and the barriers have no image lowering or band bending", "the k-mesh is shifted to leave out the zone's centre, so states at a band's very edge aren't sampled; a negative barrier means that the Fermi level lies in the band, and its size is rough", "VASP supplied the band edges' small steps from the k-mesh to the true extrema, and the spin–orbit shift", "the search could add or remove outer atoms, so the element that meets the contact needn't be the one that usually ends this face"], "electron_barrier_eV": 0.92, "hole_barrier_eV": 2.21, "hse06_band_gap_eV": 3.14, "interface_energy_J_per_m2": 1.2, "interface_energy_with_no_reservoir_J_per_m2": 1.58, "values_are": "means over the cells", "cells_without_a_result": 0, "barrier_standard_error_eV": 0.27, "barrier_standard_error_is": "from the 0.27 eV by which such a contact's cells usually scatter", "chemical_potentials_against_the_elements_eV": {"Si": -0.36, "C": -0.36, "Ta": -0.19, "Ni": -0.38}, "cells": [{"contact_face": "(112)", "contact_strains_percent": [6.5, 5.5], "area_angstrom2": 49.2, "formula": "C48Ni12Si54Ta23", "electron_barrier_eV": 0.92, "hole_barrier_eV": 2.21, "interface_energy_J_per_m2": 1.2, "rough_electron_barrier_at_the_opposite_face_eV": 1.72, "k_mesh": [6, 4, 1], "largest_force_eV_per_angstrom": 0.052, "relaxation_settled": true, "thickest_mixed_layer_angstrom": 0.9, "contact_atoms": 35, "contact_atoms_over_3.6_angstrom_from_the_semiconductors": 17, "structure_from_the_learned_potential": {"lattice_angstrom": [[0.0, 5.327, 0.0], [-9.227, 0.0, 0.0], [-3.367, 1.19, 33.645]], "species": ["Ta", "Ta", "Ni", "Ta", "Ni", "Ta", "Ta", "Ta", "Ta", "Ni", "Ni", "Ta", "Si", "Si", "Si", "Si", "Si", "C", "C", "C", "C", "C", "C", "Si", "Si", "Si", "Si", "Si", "Si", "C", "C", "C", "C", "C", "C", "Si", "Si", "Si", "Si", "Si", "Si", "C", "C", "C", "C", "C", "C", "Si", "Si", "Si", "Si", "Si", "Si", "C", "C", "C", "C", "C", "C", "Si", "Si", "Si", "Si", "Si", "Si", "C", "C", "C", "C", "C", "C", "Si", "Si", "Si", "Si", "Si", "Si", "C", "C", "C", "C", "C", "C", "Si", "Si", "Si", "Si", "Si", "Si", "C", "C", "C", "C", "C", "C", "Si", "Si", "Si", "Si", "Si", "Si", "C", "C", "C", "C", "C", "C", "Si", "Si", "Si", "Si", "Si", "Si", "Ni", "Ni", "Ta", "Ta", "Ta", "Si", "Ta", "Ni", "Ni", "Ta", "Ta", "Ta", "Ta", "Ta", "Ta", "Ni", "Ni", "Ta", "Ta", "Ta", "Ta", "Ni", "Ni", "Ta"], "cartesian_positions_angstrom": [[-7.377, 0.361, -13.967], [-4.206, 1.681, -13.339], [-5.022, 4.25, -13.361], [-1.347, 1.744, -13.258], [-0.52, 4.321, -13.285], [-7.405, 2.979, -12.639], [-2.796, 4.423, -11.926], [-5.854, 0.255, -11.504], [-8.759, 0.43, -11.465], [-5.105, 2.984, -11.212], [-0.439, 3.23, -11.077], [-2.895, 1.691, -10.413], [-7.632, 4.116, -9.826], [-6.562, 1.93, -9.761], [-4.276, 4.51, -9.737], [-1.486, 4.706, -9.697], [-0.342, 1.702, -9.516], [-3.068, 1.771, -7.999], [-7.678, 4.417, -7.903], [-6.201, 1.781, -7.889], [-4.576, 4.435, -7.878], [-1.513, 4.456, -7.831], [-0.029, 1.778, -7.723], [-4.598, 0.914, -7.334], [-3.053, 3.508, -7.283], [-6.138, 3.553, -7.26], [-7.7, 0.864, -7.234], [-1.606, 0.9, -7.199], [-9.215, 3.566, -7.203], [-9.22, 3.561, -5.326], [-1.557, 0.888, -5.319], [-6.143, 3.552, -5.363], [-7.687, 0.876, -5.344], [-3.068, 3.543, -5.369], [-4.615, 0.894, -5.396], [-7.678, 4.436, -4.715], [-9.231, 1.772, -4.722], [-4.605, 4.445, -4.744], [-6.145, 1.772, -4.736], [-1.544, 4.438, -4.718], [-3.09, 1.778, -4.724], [-7.69, 4.44, -2.836], [-9.227, 1.776, -2.836], [-4.614, 4.44, -2.836], [-6.152, 1.776, -2.836], [-1.538, 4.44, -2.836], [-3.076, 1.776, -2.836], [-6.152, 5.327, -2.205], [-7.69, 2.664, -2.205], [-3.076, 5.327, -2.205], [-4.614, 2.664, -2.205], [0.0, 0.0, -2.205], [-1.538, 2.664, -2.205], [-6.152, 5.327, -0.312], [-7.69, 2.664, -0.312], [-3.076, 5.327, -0.312], [-4.614, 2.664, -0.312], [0.0, 0.0, -0.312], [-1.538, 2.664, -0.312], [-7.69, 4.44, 0.312], [-9.227, 1.776, 0.312], [-4.614, 4.44, 0.312], [-6.152, 1.776, 0.312], [-1.538, 4.44, 0.312], [-3.076, 1.776, 0.312], [-7.69, 4.44, 2.199], [-9.227, 1.776, 2.199], [-4.614, 4.44, 2.199], [-6.152, 1.776, 2.199], [-1.538, 4.44, 2.199], [-3.076, 1.776, 2.199], [-9.227, 3.552, 2.83], [-1.538, 0.888, 2.83], [-6.152, 3.552, 2.83], [-7.69, 0.888, 2.83], [-3.076, 3.552, 2.83], [-4.614, 0.888, 2.83], [-9.229, 3.55, 4.728], [-1.537, 0.888, 4.739], [-6.151, 3.556, 4.723], [-7.69, 0.892, 4.733], [-3.073, 3.55, 4.728], [-4.612, 0.892, 4.733], [-7.692, 4.438, 5.339], [-9.228, 1.779, 5.356], [-4.61, 4.438, 5.338], [-6.151, 1.785, 5.342], [-1.537, 4.434, 5.349], [-3.074, 1.779, 5.356], [-4.607, 4.438, 7.231], [-7.695, 4.438, 7.23], [-6.15, 1.794, 7.239], [-1.538, 4.429, 7.251], [-3.073, 1.78, 7.267], [-9.227, 1.78, 7.266], [-6.151, 0.008, 7.812], [-3.072, 5.322, 7.859], [-9.23, 5.322, 7.858], [-4.615, 2.672, 7.881], [-7.686, 2.673, 7.882], [-1.536, 2.663, 7.902], [-6.154, 0.012, 9.672], [-0.015, 5.313, 9.755], [-3.065, 5.312, 9.757], [-7.685, 2.676, 9.802], [-4.62, 2.676, 9.802], [-1.538, 2.663, 9.84], [-7.65, 4.495, 10.365], [-4.659, 4.494, 10.365], [-3.096, 1.747, 10.396], [-9.206, 1.745, 10.398], [-6.152, 1.721, 10.398], [-1.539, 4.456, 10.446], [-3.695, 0.194, 12.188], [-8.573, 0.204, 12.208], [-7.596, 2.732, 12.35], [-4.7, 2.728, 12.347], [-1.534, 2.523, 12.444], [-1.526, 5.028, 13.072], [-6.138, 0.129, 13.436], [-3.698, 4.053, 14.169], [-8.585, 4.054, 14.18], [-3.089, 1.362, 14.472], [-9.206, 1.362, 14.485], [-6.137, 2.754, 14.867], [-1.538, 4.061, 15.617], [-4.72, 0.047, 16.264], [-7.546, 0.04, 16.259], [-8.398, 2.805, 16.314], [-3.876, 2.805, 16.313], [-1.541, 1.375, 16.966], [-6.115, 2.834, 17.686], [-0.121, 4.129, 18.315], [-2.977, 4.157, 18.345], [-3.84, 1.485, 18.33], [-8.435, 1.464, 18.293], [-6.109, 0.124, 18.918]]}, "structure_relaxed_in_r2scan": {"lattice_angstrom": [[0.0, 5.327, 0.0], [-9.227, 0.0, 0.0], [-3.355, 1.248, 33.626]], "species": ["Ta", "Ta", "Ni", "Ta", "Ni", "Ta", "Ta", "Ta", "Ta", "Ni", "Ni", "Ta", "Si", "Si", "Si", "Si", "Si", "C", "C", "C", "C", "C", "C", "Si", "Si", "Si", "Si", "Si", "Si", "C", "C", "C", "C", "C", "C", "Si", "Si", "Si", "Si", "Si", "Si", "C", "C", "C", "C", "C", "C", "Si", "Si", "Si", "Si", "Si", "Si", "C", "C", "C", "C", "C", "C", "Si", "Si", "Si", "Si", "Si", "Si", "C", "C", "C", "C", "C", "C", "Si", "Si", "Si", "Si", "Si", "Si", "C", "C", "C", "C", "C", "C", "Si", "Si", "Si", "Si", "Si", "Si", "C", "C", "C", "C", "C", "C", "Si", "Si", "Si", "Si", "Si", "Si", "C", "C", "C", "C", "C", "C", "Si", "Si", "Si", "Si", "Si", "Si", "Ni", "Ni", "Ta", "Ta", "Ta", "Si", "Ta", "Ni", "Ni", "Ta", "Ta", "Ta", "Ta", "Ta", "Ta", "Ni", "Ni", "Ta", "Ta", "Ta", "Ta", "Ni", "Ni", "Ta"], "cartesian_positions_angstrom": [[-7.414, 0.371, -13.95], [-4.221, 1.697, -13.334], [-5.047, 4.238, -13.362], [-1.334, 1.749, -13.226], [-0.54, 4.304, -13.27], [-7.433, 2.984, -12.652], [-2.84, 4.408, -11.882], [-5.858, 0.284, -11.529], [-8.771, 0.391, -11.468], [-5.164, 3.021, -11.21], [-0.412, 3.201, -11.056], [-2.919, 1.728, -10.395], [-7.569, 4.112, -9.838], [-6.404, 1.895, -9.728], [-4.363, 4.532, -9.728], [-1.471, 4.71, -9.704], [-0.415, 1.661, -9.522], [-3.074, 1.78, -7.981], [-7.673, 4.41, -7.915], [-6.192, 1.782, -7.867], [-4.578, 4.443, -7.874], [-1.517, 4.463, -7.84], [-0.034, 1.773, -7.745], [-4.594, 0.913, -7.308], [-3.054, 3.519, -7.278], [-6.138, 3.556, -7.249], [-7.704, 0.864, -7.247], [-1.603, 0.902, -7.194], [-9.217, 3.562, -7.222], [-9.218, 3.56, -5.334], [-1.554, 0.887, -5.314], [-6.142, 3.555, -5.354], [-7.688, 0.877, -5.349], [-3.067, 3.545, -5.362], [-4.613, 0.894, -5.378], [-7.681, 4.439, -4.719], [-9.23, 1.773, -4.726], [-4.603, 4.445, -4.74], [-6.146, 1.773, -4.736], [-1.54, 4.437, -4.72], [-3.085, 1.779, -4.723], [-7.69, 4.44, -2.836], [-9.227, 1.776, -2.836], [-4.614, 4.44, -2.836], [-6.152, 1.776, -2.836], [-1.538, 4.44, -2.836], [-3.076, 1.776, -2.836], [-6.152, 5.327, -2.205], [-7.69, 2.664, -2.205], [-3.076, 5.327, -2.205], [-4.614, 2.664, -2.205], [0.0, 0.0, -2.205], [-1.538, 2.664, -2.205], [-6.152, 5.327, -0.312], [-7.69, 2.664, -0.312], [-3.076, 5.327, -0.312], [-4.614, 2.664, -0.312], [0.0, 0.0, -0.312], [-1.538, 2.664, -0.312], [-7.69, 4.44, 0.312], [-9.227, 1.776, 0.312], [-4.614, 4.44, 0.312], [-6.152, 1.776, 0.312], [-1.538, 4.44, 0.312], [-3.076, 1.776, 0.312], [-7.69, 4.44, 2.199], [-9.227, 1.776, 2.199], [-4.614, 4.44, 2.199], [-6.152, 1.776, 2.199], [-1.538, 4.44, 2.199], [-3.076, 1.776, 2.199], [-9.227, 3.552, 2.83], [-1.538, 0.888, 2.83], [-6.152, 3.552, 2.83], [-7.69, 0.888, 2.83], [-3.076, 3.552, 2.83], [-4.614, 0.888, 2.83], [-9.229, 3.548, 4.724], [-1.538, 0.884, 4.738], [-6.152, 3.553, 4.722], [-7.69, 0.888, 4.732], [-3.076, 3.547, 4.724], [-4.614, 0.888, 4.732], [-7.692, 4.435, 5.342], [-9.227, 1.778, 5.354], [-4.613, 4.435, 5.342], [-6.152, 1.783, 5.346], [-1.539, 4.429, 5.346], [-3.077, 1.777, 5.355], [-4.613, 4.435, 7.23], [-7.694, 4.435, 7.23], [-6.153, 1.789, 7.239], [-1.541, 4.419, 7.24], [-3.079, 1.777, 7.259], [-9.226, 1.778, 7.257], [-6.154, 0.007, 7.829], [-3.074, 5.318, 7.852], [-9.235, 5.319, 7.85], [-4.62, 2.67, 7.885], [-7.686, 2.671, 7.886], [-1.538, 2.65, 7.898], [-6.157, 0.018, 9.684], [-0.024, 5.309, 9.725], [-3.064, 5.306, 9.733], [-7.679, 2.682, 9.808], [-4.627, 2.68, 9.806], [-1.537, 2.637, 9.831], [-7.664, 4.517, 10.396], [-4.659, 4.509, 10.397], [-3.108, 1.736, 10.406], [-9.191, 1.731, 10.417], [-6.154, 1.727, 10.42], [-1.54, 4.442, 10.43], [-3.686, 0.19, 12.216], [-8.519, 0.21, 12.262], [-7.624, 2.725, 12.394], [-4.669, 2.713, 12.385], [-1.536, 2.55, 12.421], [-1.502, 5.008, 13.122], [-6.126, 0.109, 13.466], [-3.692, 4.046, 14.204], [-8.594, 4.056, 14.22], [-3.069, 1.359, 14.49], [-9.216, 1.372, 14.515], [-6.128, 2.727, 14.854], [-1.545, 4.09, 15.688], [-4.7, 0.073, 16.297], [-7.542, 0.079, 16.297], [-8.372, 2.831, 16.313], [-3.887, 2.82, 16.317], [-1.538, 1.386, 16.957], [-6.116, 2.853, 17.707], [-0.094, 4.153, 18.284], [-2.999, 4.176, 18.336], [-3.837, 1.52, 18.338], [-8.454, 1.502, 18.304], [-6.113, 0.166, 18.902]]}}], "notes_on_the_results": {"notes": ["the search could add or remove atoms at the chemical potentials given, as if from a reservoir, and the interface energy includes what that gained; had the two crystals been their only source, with pure elements left over, the same cells would give 1.58 J/m², or less if those elements reacted in turn"]}, "run_times": ["structure search with the learned potential PET-MAD (137 atoms): 723 s on 16 vCPUs (AMD EPYC).", "r²SCAN relaxation in our DFT code (137 atoms): 134 s on 16 vCPUs (AMD EPYC).", "r²SCAN single point in our DFT code (137 atoms): 621 s on 16 vCPUs (AMD EPYC)."]}